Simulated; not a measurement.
{"formula": "TaPd3Au2", "space_group": "Cmmm", "property": "plasma frequency and Fermi velocity", "method": {"name": "r²SCAN", "program": "The DFT code and BoltzTraP2 26.3.1", "known_error": "In our tests on 28 metals, its plasma frequencies missed the measured ones by 13% in the median and were mostly too high, most of all in the magnets Fe and FeSn, at 1.7 and 2.6 times the measured."}, "notes": ["BoltzTraP2 interpolated the bands from 342 irreducible k-points. The sums over the Fermi surface are at 300 K, without spin–orbit coupling. The plasma frequency is Drude's, unscreened. All electrons are taken to have one mean free path λ, which isn't calculated. Correlations that make electrons heavier are left out."], "values": {"plasma_frequency_eV": 3.25, "rms_fermi_velocity_1e5_m_per_s": 4.44, "resistivity_times_mean_free_path_1e-16_ohm_m2": 23.8, "lowest_plasma_frequency_eV": 2.42, "highest_plasma_frequency_eV": 4.01, "resistivity_times_mean_free_path_along_best_axis_1e-16_ohm_m2": 18.5, "resistivity_times_mean_free_path_along_worst_axis_1e-16_ohm_m2": 40.0}, "structure": {"cell": {"a": 4.04, "b": 12.167, "c": 3.898}, "sites": [["Ta", "2a", 0, 0, 0], ["Pd", "2c", 0.5, 0, 0.5], ["Pd", "4j", 0, 0.1583, 0.5], ["Au", "4i", 0, 0.3379, 0]], "relaxed_in": "r²SCAN", "starting_structure": "a calculated one from the Alexandria database"}, "ground_state": {"method": "r²SCAN", "program": "dft", "energy_above_hull_meV_per_atom": 36, "magnetic_order": "none"}, "notes_on_the_results": {"notes": ["The plasma frequency is 4.01 eV along c, 3.13 along a and 2.42 along b, with a root mean square of 3.25. On their own k-mesh, these sums have 0.33 states per eV and atom at the Fermi level.", "The resistivity times λ is 18.5 × 10⁻¹⁶ Ω m² along c, 21.1 along a and 40.0 along b, with a harmonic mean of 23.8."]}, "run_times": {"this_property": ["r²SCAN single point with band energies, 2 runs (6 atoms, 480 k-points): 20 s (bands at 136 k-points) and 21 s (bands at 320 k-points) on 4 vCPUs (AMD EPYC).", "r²SCAN single point with band energies (6 atoms, 480 k-points, bands at 342 k-points): 8 s on 16 vCPUs (AMD EPYC).", "BoltzTraP2, band interpolation and Boltzmann transport, 2 runs (6 atoms, 4 bands): 8 s (342 irreducible k-points) and 9 s (136 irreducible k-points) on 4 vCPUs (AMD EPYC).", "Together these used 6.0 vCPU-minutes."]}}